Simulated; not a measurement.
{"material": "amorphous Ge₇₂Si₁₅Bi₁₃ oxide", "nominal_atomic_percent": {"Bi": 4.43, "Ge": 24.53, "O": 65.93, "Si": 5.11}, "how_its_cells_were_made": "The learned potential PET-MAD-S 1.6 cooled 6 melts of about 98 atoms (starting temperature 3500 to 4100 K) at 76 to 91 K/ps, with its pressure corrected to DFT's, to 45% of their starting temperature, and then to 300 K in a few ps. VASP, in r²SCAN+rVV10 without spin, then relaxed each glass's atoms and volume at 0 K. Springs kept the hot anions from pairing. So fast a quench leaves more disorder than a real glass has, and the composition may really crystallise or unmix.", "cell": "Number 1 of 6. One cell's values scatter about the glass's.", "atoms_in_the_cell": {"Bi": 4, "Ge": 24, "O": 64, "Si": 5}, "structure": {"method": "A learned potential's quench, last relaxed in r²SCAN+rVV10 by our DFT code.", "cubic_cell_side_angstrom": 12.007, "positions_angstrom": {"Bi": [[10.45, 9.12, 11.82], [0.2, 2.89, 2.01], [1.1, 5.79, 11.82], [8.06, 0.31, 0.12]], "Ge": [[2.35, 6.12, 8.65], [5.29, 6.16, 3.79], [3.25, 9.55, 3.92], [5.22, 7.24, 9.07], [8.78, 2.96, 6.56], [1.39, 0.39, 3.88], [11.14, 5.4, 3.73], [3.43, 3.96, 2.55], [9.7, 11.93, 7.45], [6.37, 9.05, 3.58], [6.0, 2.53, 1.34], [7.48, 10.8, 5.82], [8.05, 6.91, 8.34], [9.99, 5.77, 1.0], [7.03, 3.5, 4.1], [10.93, 6.74, 9.56], [7.01, 11.91, 8.72], [8.01, 3.66, 11.51], [0.94, 7.85, 2.52], [2.61, 0.74, 6.86], [3.71, 7.78, 6.38], [6.56, 3.02, 8.92], [7.23, 9.18, 10.08], [4.35, 2.65, 5.22]], "O": [[4.78, 8.26, 7.68], [11.56, 4.9, 1.19], [4.34, 2.66, 1.83], [11.14, 5.77, 11.01], [8.4, 9.51, 11.31], [9.04, 11.94, 1.95], [9.77, 10.26, 3.88], [6.79, 9.29, 5.3], [2.89, 1.83, 8.17], [8.92, 2.25, 11.98], [4.28, 3.54, 6.7], [7.53, 9.86, 2.56], [7.17, 3.34, 2.39], [1.03, 0.68, 5.74], [1.79, 1.81, 3.08], [11.69, 3.74, 3.8], [9.69, 5.63, 2.78], [3.8, 6.43, 9.61], [11.03, 8.45, 9.96], [9.06, 10.59, 6.55], [3.33, 3.68, 4.28], [9.89, 4.12, 7.21], [9.9, 7.5, 0.89], [10.79, 5.87, 5.36], [2.42, 4.35, 8.49], [6.38, 1.34, 9.45], [6.54, 11.68, 7.03], [9.6, 1.42, 6.58], [11.2, 6.28, 7.88], [3.7, 1.01, 5.56], [11.4, 11.62, 7.7], [11.8, 11.83, 3.44], [3.1, 9.25, 5.64], [11.95, 9.21, 2.97], [8.58, 5.1, 0.23], [2.4, 6.83, 7.05], [5.88, 8.11, 10.44], [1.06, 6.64, 9.66], [6.3, 3.4, 11.86], [6.27, 4.98, 4.62], [7.72, 11.78, 4.37], [1.95, 11.19, 7.39], [9.12, 6.5, 9.62], [12.01, 10.23, 5.47], [6.47, 6.14, 8.49], [5.9, 2.23, 4.61], [6.35, 0.85, 1.15], [4.34, 5.48, 2.48], [8.57, 3.31, 4.86], [2.46, 11.09, 3.7], [0.81, 7.67, 0.79], [7.17, 2.92, 7.27], [4.37, 6.94, 5.03], [6.42, 10.72, 9.82], [8.73, 6.48, 6.8], [0.54, 6.44, 3.42], [7.78, 8.66, 8.48], [4.89, 3.51, 9.15], [7.86, 3.81, 9.75], [1.94, 4.12, 1.69], [8.78, 0.02, 8.93], [2.58, 8.29, 2.92], [6.33, 7.38, 3.1], [4.85, 9.86, 3.34]], "Si": [[8.52, 11.02, 3.14], [11.36, 10.34, 3.94], [10.16, 5.68, 6.79], [3.63, 3.34, 8.15], [0.5, 11.27, 6.59]]}}, "density": {"method": "The volume that VASP's r²SCAN+rVV10 gave after the learned potential's quench.", "known_error": "It was 4% from the measured density (root mean square) in 45 oxide glasses and dense films.", "caution": "Some of these results are doubtful; see the notes after them.", "g_per_cm3": 3.59, "notes_on_the_results": {"caution": ["In this cell, 11% of the volume lies over 2.2 Å from any atom, where another cell of this glass has 2%. Such holes can put the density, the conductivity and the dielectric constants far under a dense film's."]}}, "thermal_conductivity": {"method": "Calculated by the harmonic theory of Allen and Feldman, in r²SCAN+rVV10 without spin, by our plane-wave PAW DFT code. That relaxed the cell's atoms again at its volume, to 0.003 eV/Å, and found its force constants by perturbation theory, at 500 eV and Γ. They were interpolated to 4×4×4 wavevectors, with the long-ranged forces of the Born charges. A mode's diffusivity sums its couplings to the others by the heat flux, and we gave that sum's delta function a Gaussian's standard deviation of 1.2 meV, which is four spacings of the lower half of the modes. The modes have Bose–Einstein statistics, and the structure is frozen at every temperature. Anharmonicity, the long free paths of sound waves, any electrons' heat and a film's interfaces are left out.", "known_error": "It usually reads low, and it failed its check on films. For about 55 bulk oxide glasses at room temperature, it gave a median 0.8 of the measured value, and 0.65 to 1.1 for eight in ten. About a quarter of those were measured as diffusivities, which we multiplied by our own heat capacities. For 19 oxide and nitride films the median was 0.8 too, but that range was 0.5 to 1.6, and it predicted the changes between one laboratory's films no better than assuming none. In–Zn and In–Ga–Zn oxides read 0.45 to 0.75, and no oxide of Hf or Zr could be checked. Other temperatures are nearly unchecked, and the cold values can be much lower still, as Si₃N₄'s was at 100 K.", "cautions": ["Some of these results are doubtful; see the notes after them."], "at_300_k_w_per_m_k": 0.391, "along_x_y_and_z_at_300_k_w_per_m_k": [0.442, 0.406, 0.325], "by_temperature_w_per_m_k": {"100 K": 0.257, "150 K": 0.315, "200 K": 0.349, "250 K": 0.373, "300 K": 0.391, "400 K": 0.415, "500 K": 0.43, "600 K": 0.439}, "notes_on_the_results": {"cautions": ["In this cell, some interpolated modes away from Γ are imaginary, and are left out."]}}, "dielectric_response": {"method": "Perturbation theory in r²SCAN+rVV10 by our DFT code, on a shifted 2×2×2 mesh, with the ions' part from the harmonic modes at Γ. One soft mode can dominate that part in a cell.", "known_error": "These weren't themselves checked against measurements. In 356 oxide cells both constants were a median 2% above those of a method in VASP, whose static constant erred by about 25% against measured oxides. That one was 1.6 to 1.8 times too high for five of nine films with much La or Zr, and only 0.4 to 0.6 of the four highest measured constants, those of Nb₂O₅, SrTa₂O₆, LaLuO₃ and a bismuth borate.", "electronic_dielectric_constant": 2.52, "static_dielectric_constant": 5.85, "mean_born_charges_e": {"Bi": 3.08, "Ge": 3.21, "O": -1.65, "Si": 3.25}}, "run_times": ["r²SCAN+rVV10 relaxation, perturbation theory with a field and Allen–Feldman sums in our DFT code (97 atoms): 1,277 s on 16 vCPUs (AMD EPYC)."]}